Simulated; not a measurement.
{"formula": "Mn3Cr2Te8", "space_group": "P-3m1", "property": "relaxed structure and formation energy", "method": {"name": "r²SCAN+rVV10", "program": "dft"}, "notes": ["A learned potential took the relaxation's first steps, and DFT finished it. No distortion of lower symmetry was looked for, except any that an order of spins or orbitals brings, so the crystal may be unstable against one.", "The values with spin–orbit coupling rest on a further run, with no atom moved and the spins started along c. All the others leave it out.", "The hull is built from a list of measured and predicted phases of these elements, in the same method. Most of those were relaxed by a learned potential and then loosely by DFT, which in a few left the potential's cell as it was.", "In our tests the cohesive energies of 22 transition metals missed by 0.4 eV per atom on average, and a compound carries its elements' errors in proportion.", "The states at the Fermi level are averaged over about 0.1 eV.", "A label such as Cr1 counts that element's sites, in the structure's order.", "Our list of phases has no other structure of this formula, so none was compared.", "r²SCAN+rVV10 can give a metal moments that are too large, or that the real one lacks, and can choose the wrong order."], "structure": {"cell": {"a": 7.948, "c": 6.199}, "sites": [["Mn", "3e", 0.5, 0, 0], ["Cr", "1a", 0, 0, 0], ["Cr", "1b", 0, 0, 0.5], ["Te", "2d", "1/3", "2/3", 0.2356], ["Te", "6i", 0.1654, 0.8346, 0.7499]], "relaxed_in": "r²SCAN+rVV10", "before_relaxation": {"source": "a calculated one, made by putting other elements into a structure from the Materials Project or the Crystallography Open Database and relaxing it with the learned potential PET-OMat", "space_group": "P-3m1", "cell": {"a": 7.955, "c": 6.129}, "sites": [["Mn", "3e", 0.5, 0, 0], ["Cr", "1a", 0, 0, 0], ["Cr", "1b", 0, 0, 0.5], ["Te", "2d", "1/3", "2/3", 0.2353], ["Te", "6i", 0.1655, 0.8345, 0.7507]]}}, "values": {"formation_energy_eV_per_atom": -0.446, "energy_above_hull_meV_per_atom": 10, "cohesive_energy_eV_per_atom": 3.36, "band_gap_eV": 0.0, "states_at_fermi_level_per_eV_per_atom": 0.39, "unenhanced_sommerfeld_coefficient_mJ_per_K2_per_mol_of_atoms": 0.92, "density_g_per_cm3": 6.31, "volume_Å3_per_atom": 26.09, "magnetic_order": "ferromagnetic", "kind_of_order_is_decided_in_this_method": true, "net_moment_μB_per_formula_unit": 17.18, "formation_energy_with_spin_orbit_eV_per_atom": -0.445, "band_gap_with_spin_orbit_eV": 0.0, "states_at_fermi_level_with_spin_orbit_per_eV_per_atom": 0.38, "dimensions_of_bonding": 3, "is_polar": false, "nearest_neighbours_Å": {"Mn–Te": 2.72, "Cr–Te": 2.75}, "neighbours": {"Mn": "6 Te (2 at 2.72 and 4 at 2.78 Å) [MnTe₆ octahedron]", "Cr1": "6 Te at 2.76 Å and 2 Cr at 3.10 Å [CrTe₆ octahedron]", "Cr2": "6 Te at 2.75 Å and 2 Cr at 3.10 Å [CrTe₆ octahedron]", "Te1": "3 Mn at 2.72 Å", "Te2": "2 Cr at 2.75 and 2.76 Å and 2 Mn at 2.78 Å"}, "shortest_distances_of_other_pairs_Å": {"Mn–Mn": 3.97, "Mn–Cr": 3.97}, "lowest_mixture_of_other_formulas": [{"formula": "Mn2CrTe6", "space_group": "P-31m", "share_of_atoms": 0.554, "formation_energy_eV_per_atom": -0.409, "structure_is_from": "Alexandria"}, {"formula": "MnCr2Te4", "space_group": "Fd-3m", "share_of_atoms": 0.323, "formation_energy_eV_per_atom": -0.494, "structure_is_by_analogy": true}, {"formula": "MnTe", "space_group": "P4/nmm", "share_of_atoms": 0.123, "formation_energy_eV_per_atom": -0.568, "structure_is_from": "our own calculations"}], "energy_above_that_mixture_meV_per_atom": 10}, "notes_on_the_results": {"notes": ["Through its 6 Te, Mn shares edges with 4 Mn and 2 Cr, and corners with 4 Cr. Through its 6 Te, Cr1 shares faces with 2 Cr, and edges with 6 Mn. Through its 6 Te, Cr2 shares faces with 2 Cr, and corners with 12 Mn.", "The formation energy is relative to antiferromagnetic δ-Mn (lower in r²SCAN+rVV10 than its usual form), antiferromagnetic bcc Cr and trigonal Te.", "The MnTe in the mixture lies 12 meV per atom below its usual form, which is in space group P6_3/mmc (COD 1537607)."], "on_the_method": {"known_error": "On compounds with a large volume per atom in our tests, it missed measured formation enthalpies by 0.06 eV per atom and volumes by 1.7% on average. Its competing phases and elements may have used any of our builds. Put on one zero, their energies agreed within 0.13 meV per atom in nine of ten, but about one magnetic run in fifty ended in another state."}}, "run_times": {"relaxation_and_ground_state": ["r²SCAN+rVV10 single point (13 atoms, 36 k-points, spin-polarised): 19 s on 4 vCPUs (AMD EPYC).", "r²SCAN+rVV10 single point, 13 runs (spin-polarised): from 8 s (13 atoms, 175 k-points, light settings) to 57 s (26 atoms, 144 k-points, light settings) on 16 vCPUs (AMD EPYC), summing to 3.9 min.", "r²SCAN+rVV10 relaxation, 3 runs (13 atoms, spin-polarised): from 17 s (150 k-points, 5 steps) to 27 s (384 k-points, 4 steps) on 16 vCPUs (AMD EPYC), summing to 69 s.", "r²SCAN+rVV10 single point with band energies (13 atoms, 384 k-points, bands at 116 k-points, spin-polarised): 47 s on 16 vCPUs (AMD EPYC).", "r²SCAN+rVV10 single point with density of states (13 atoms, 80 k-points, 640-point k-mesh for the density of states, spin-polarised): 23 s on 16 vCPUs (AMD EPYC).", "r²SCAN+rVV10+SOC single point with density of states (13 atoms, 80 k-points, 640-point k-mesh for the density of states): 69 s on 16 vCPUs (AMD EPYC).", "Together these used 2.0 vCPU-hours."]}}